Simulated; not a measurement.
{"formula": "BiNbO4", "space_group": "I4_1/a", "property": "orbital make-up of the electronic states", "method": {"name": "r²SCAN, with Löwdin's projections of the states", "program": "our DFT code", "known_error": "In our tests on 61 crystals, our DFT code and VASP agreed within 0.05 eV on a centre and 1 point on a share nine times in ten, but another choice of orbitals often changes a share by 10 to 60% of itself, and typically moves a centre by 0.1 eV, or by 0.3 for an early metal's d and 0.7 for a metal's p."}, "notes": ["Our DFT code projects the states on free atoms' orbitals, made orthogonal by Löwdin's method, and our own script averages over energy, so counts and shares are approximate.", "A shell's centre is the mean energy of the middle 80% of its filled states, over all its element's atoms, and its marks are the means around their 10% and 90% points. Its count includes its share of the bonds, so a formally empty shell has one too.", "What a shell has below the lowest energy that is counted, as in the 2s bands of N, O and F, is left out, so its count can be short.", "Energies are from the valence-band top, and states are counted down to −12 eV, or −17 for Bi 6s. A shell may have gaps between its marks, so its centre is a mean and needn't be a level. Weight in a distant band can pull a mark far out, and the centre too.", "The shares of the highest filled and the lowest empty state are means over any states that are degenerate with them. Those within 0.3 eV can differ, since a flatter band nearby can outweigh that state.", "The rest of the states lies in shells that aren't named, such as most elements' outer s, or in no orbital, as between the atoms. Most metals' empty p shells aren't projected on, so their neighbours' counts and shares take in part of that weight.", "These states are calculated without spin–orbit coupling, which would split Bi 6p.", "The remaining notes are on the crystal's structure and ground state.", "With spin–orbit coupling a gap in r²SCAN is usually too narrow, so it needn't be nearer the real one than the gap without."], "caution": "The crystal's structure or ground state is in some doubt; see the notes after the results.", "values": {"filled_shells": {"Bi 6s": {"electrons_per_atom": 1.8, "centre_eV": -7.99, "lower_mark_eV": -9.8, "upper_mark_eV": -0.8}, "Bi 6p": {"electrons_per_atom": 1.1, "centre_eV": -4.36, "lower_mark_eV": -5.4, "upper_mark_eV": -2.3}, "Nb 4d": {"electrons_per_atom": 2.6, "centre_eV": -3.9, "lower_mark_eV": -5.3, "upper_mark_eV": -2.1}, "O 2p": {"electrons_per_atom": 4.9, "centre_eV": -2.85, "lower_mark_eV": -5.0, "upper_mark_eV": -1.1}}, "shares_within_0.3_eV_of_the_valence_band_top_percent": {"O 2p": 77, "Bi 6s": 19, "Nb 4d": 2, "the rest": 2}, "shares_within_0.3_eV_of_the_conduction_band_bottom_percent": {"Nb 4d": 61, "Bi 6p": 23, "O 2p": 11, "the rest": 5}, "shares_of_the_highest_filled_state_percent": {"O 2p": 78, "Bi 6s": 20, "the rest": 2}, "shares_of_the_lowest_empty_state_percent": {"Nb 4d": 64, "Bi 6p": 25, "O 2p": 8, "the rest": 4}}, "structure": {"origin_choice": 2, "cell": {"a": 5.322, "c": 11.342}, "sites": [["Bi", "4a", 0, 0.25, 0.125], ["Nb", "4b", 0, 0.25, 0.625], ["O", "16f", 0.1703, 0.0058, 0.7129]], "relaxed_in": "r²SCAN", "starting_structure": "a calculated one from the Open Quantum Materials Database"}, "ground_state": {"method": "r²SCAN", "program": "our DFT code", "energy_above_hull_meV_per_atom": 25, "magnetic_order": "none"}, "notes_on_the_results": {"notes": ["The remaining notes are on the crystal's structure and ground state.", "The crystal lies 25 meV per atom above another structure of this formula, a measured one (COD 1532718) in space group Pnna.", "Without spin–orbit coupling, a wide gap in r²SCAN of an oxide of Bi is typically within about 10% of the measured edge of absorption."]}, "run_times": {"this_property": ["Our DFT code, r²SCAN single point with density of states (12 atoms, 5×5×5 k-mesh, 12×12×12 k-mesh for the density of states): 14 s on 16 vCPUs (AMD EPYC)."]}}